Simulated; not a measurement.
{"case": "Er in place of Ti at the interface of C49-TiSi₂(010) on Si₀.₅Ge₀.₅(001)", "method": "The results below are calculated by density functional theory, and not measured. Each follows the name of its functional. The learned potential PET-MAD relaxed 243 starting structures. From its lowest and undistorted sites, r²SCAN in our DFT code (PAW, 500 eV, Gaussian smearing of 0.1 eV) relaxed 17 to 0.02 eV/Å on a shifted 3×3 k-mesh, and gave the listed sites' values on 5×5. The slab has a dipole correction. Its two ends are held, at the distance that PET-MAD's relaxation or else the clean cell gave, unless r²SCAN's stress across it was over 0.3 GPa and so reset that. HSE06, also in our DFT code, ran on the whole cell at r²SCAN's structures. Its value is its difference from r²SCAN on 2×2, added to r²SCAN's. Band edges are the bulk crystal's in the same functional, placed in the cell by the potential at its atoms. For the lower density, only each region's lowest site, and any undistorted rival of a distorted one, were relaxed again by r²SCAN in a wider cell, with spin where they had it and values on 3×3. The meshes leave a change of under about 0.03 eV between the densities unresolved. Er is trivalent, with its 4f shell in the core, and PET-MAD was given Y in its place. A site has spin only where a moment is given. Nothing has spin–orbit coupling.", "check_against_measurements": "This method failed its check against measurements: r²SCAN missed 14 segregation and partition energies at silicides and germanides by 0.46 eV (root mean square), against 0.28 eV for guessing zero, though nearly all of those rest on one study each and about half weren't at equilibrium. Its shifts at the lowest site missed 22 measured changes in the effective barrier, mostly at unknown densities of dopant, by 0.26 eV, against 0.29 eV for guessing no change, and had the right sign for only 11 of the 15 that were 0.1 eV or more. No measurement tested the segregation energy from the semiconductor's interior, which site is lowest, the barriers themselves, or any value in HSE06 or at the lower density.", "numerical_checks": "In 24 cases at contacts, r²SCAN single points in VASP came within 0.08 eV of our DFT code's for one segregation energy each and any shift, and a finer k-mesh moved those by up to 0.04 eV. A longer search found no lower site for that energy but for a form of Se in Si that only a dense sheet can take. A slab thinner by a fifth moved four dopants' energies at one contact by up to 0.07 eV from the semiconductor's interior and 0.13 eV from the metal's.", "limits": "This is one ordered interface at 0 K, with one dopant atom in each cell. It has no steps, dislocations, vacancies, clusters or second phases, which can dominate a real sample, and nothing tests whether so much of the dopant would dissolve.", "interface": "Calculated figures here are r²SCAN's, unless another method is named. C49-TiSi₂ (space group Cmcm, with a = 3.53, b = 13.52 and c = 3.57 Å before straining) is laid with its (010) face on Si₀.₅Ge₀.₅(001), and its [1 0 1] direction along the semiconductor's [2 1 0]. The semiconductor has r²SCAN's own lattice, and the contact is strained to fit it, by −1.0% both along that direction and across it, with a shear strain of 0.5%. That leaves it under a mean compression of 2.8 GPa, which a relaxed film lacks. That stress raises a dopant's energy inside the contact by about 0.09 eV for each 5 Å³ that it adds, and does the opposite for one that shrinks the crystal. This orientation was picked because it fits a small cell, and needn't be the one in which a real film grows. The SiGe is an ordered stand-in for the random alloy, in which every atom has two Si and two Ge neighbours. The Si₀.₅Ge₀.₅ ends in a plane of 2 Si and 2 Ge, with 1 bond between those atoms. The next plane has 5 Si, and the one over it 5 Ti. The bonds from the semiconductor to the contact, up to 1.2 times the sum of the covalent radii, are 3 Ge–Si of 2.45 to 2.68 Å, 2 Si–Si of 2.37 to 2.39 Å, 2 Si–Ti of 2.64 to 2.83 Å and 2 Ge–Ti of 2.68 to 2.81 Å. The slab has 29 Å of the semiconductor under 17 Å of the contact. The contact's far face is held on the strained crystal's sites, and is bare. Hydrogen closes every bond of the semiconductor's far face. The learned potential PET-MAD searched over where each crystal ends and how the two lie, with single atoms of Ti and Si added or removed, and r²SCAN relaxed 10 of its lowest structures. The lowest of those was taken. Short anneals with that potential then found no lower arrangement of the same atoms, and in r²SCAN another is only 0.16 eV higher. The search may have missed a lower structure, and kept only abrupt ones, so any mixing or further reaction of the two crystals is left out. The structure wasn't compared with a measured one.", "definitions": "The segregation energy is that of the cell with Er on the lowest site found at the interface, less that with it on the lowest found in one side's interior, both in place of Ti. It is negative where the dopant prefers the interface, which reaches from about 3.0 Å under the boundary to 4.6 Å over it. The boundary is the height at which Si₀.₅Ge₀.₅, below, meets C49-TiSi₂. The energies in sites count from that lowest site at the interface. Every cell is neutral and has one dopant, so in an interior too the dopants form a sheet. Its carriers can pass to the other side, 1 to 2 nm away, so that reference isn't a bulk crystal's at a set Fermi level. The shift is the doped cell's barrier for electrons less the clean cell's, from the electrostatic potential at the deep atoms of each side, so that it includes any band bending in the first 1 to 2 nm. The barrier for holes changes by as much the other way. A barrier lies between the Fermi level and a band edge of bulk Si₀.₅Ge₀.₅, and is negative where the Fermi level is in that band. Er was also tried in place of Ge or Si or as an interstitial, with DFT only where the potential put that near the lowest. Sites that replace different atoms are compared at the chemical potentials that the crystals Si, Ge and TiSi₂ set.", "warnings": ["HSE06 had a coarse k-mesh here, on which other contacts' shifts were up to about 0.1 eV off."], "dopant_density_in_1e14_per_cm2": 1.62, "segregation_energy_eV": {"from the interior of C49-TiSi₂": {"r2SCAN": -1.23, "HSE06": -1.1}}, "electron_barrier_shift_eV": {"r2SCAN": -0.07, "HSE06": -0.06}, "lowest_site_at_the_interface": {"relaxed_in": "r2SCAN", "place": "the second atomic layer of C49-TiSi₂", "sort": "in place of Ti", "height_over_the_boundary_A": 1.2, "neighbours": "8 Si at 2.72 to 3.47 Å, 1 Ge at 3.38 Å and 4 Ti at 3.40 to 3.61 Å", "replaces_atom": 103, "largest_move_of_another_atom_A": 1.4}, "barriers_eV": {"r2SCAN": {"clean": {"for electrons": 0.39, "for holes": 0.2}, "doped": {"for electrons": 0.32, "for holes": 0.27}}, "HSE06": {"clean": {"for electrons": 0.53, "for holes": 0.4}, "doped": {"for electrons": 0.47, "for holes": 0.46}}}, "at_a_lower_density_in_r2SCAN": {"dopant_density_in_1e14_per_cm2": 0.81, "segregation_energy_eV": {"from the interior of C49-TiSi₂": -1.32}, "electron_barrier_shift_eV": 0.01, "neighbours_at_the_interface": "9 Si at 2.74 to 3.59 Å, 1 Ge at 3.30 Å and 4 Ti at 3.49 to 3.67 Å"}, "over_all_sorts_of_site_in_r2SCAN": {"lowest_sort": {"at the interface": "in place of Ti", "inside Si₀.₅Ge₀.₅": "as an interstitial", "inside C49-TiSi₂": "in place of Ti"}, "segregation_energy_eV": {"from the interior of Si₀.₅Ge₀.₅": -4.04, "from the interior of C49-TiSi₂": -1.23}, "electron_barrier_shift_eV": -0.07}, "sites": [{"relaxed_in": "r2SCAN", "place": "the interior of Si₀.₅Ge₀.₅", "sort": "as an interstitial", "height_over_the_boundary_A": -13.4, "neighbours": "6 Ge at 2.61 to 2.94 Å and 4 Si at 2.67 to 2.91 Å", "counts_as_the_interface": false, "energy_eV": {"r2SCAN": 4.04}, "raises_the_upper_ends_levels_against_the_lowers_by_eV": {"r2SCAN": 0.41}}, {"relaxed_in": "r2SCAN", "place": "the second atomic layer of C49-TiSi₂", "sort": "in place of Ti", "height_over_the_boundary_A": 1.2, "neighbours": "9 Si at 2.75 to 3.28 Å, 1 Ge at 3.23 Å and 4 Ti at 3.41 to 3.63 Å", "replaces_atom": 121, "moved_off_that_site_A": 0.4, "largest_move_of_another_atom_A": 0.9, "counts_as_the_interface": true, "energy_eV": {"r2SCAN": 0.07, "HSE06": 0.0}, "electron_barrier_shift_eV": {"r2SCAN": -0.06, "HSE06": -0.06}}, {"relaxed_in": "r2SCAN", "place": "the second atomic layer of C49-TiSi₂", "sort": "in place of Ti", "height_over_the_boundary_A": 1.2, "neighbours": "8 Si at 2.72 to 3.47 Å, 1 Ge at 3.38 Å and 4 Ti at 3.40 to 3.61 Å", "replaces_atom": 103, "largest_move_of_another_atom_A": 1.4, "counts_as_the_interface": true, "energy_eV": {"r2SCAN": 0.0, "HSE06": 0.0}, "electron_barrier_shift_eV": {"r2SCAN": -0.07, "HSE06": -0.06}}, {"relaxed_in": "r2SCAN", "place": "the second atomic layer of C49-TiSi₂", "sort": "in place of Ti", "height_over_the_boundary_A": 1.3, "neighbours": "9 Si at 2.82 to 3.33 Å, 1 Ge at 3.01 Å and 4 Ti at 3.43 to 3.67 Å", "replaces_atom": 97, "largest_move_of_another_atom_A": 1.2, "counts_as_the_interface": true, "energy_eV": {"r2SCAN": 0.12}, "electron_barrier_shift_eV": {"r2SCAN": -0.05}}, {"relaxed_in": "r2SCAN", "place": "the second atomic layer of C49-TiSi₂", "sort": "in place of Ti", "height_over_the_boundary_A": 1.4, "neighbours": "9 Si at 2.70 to 2.95 Å, 1 Ge at 2.90 Å and 4 Ti at 3.49 to 3.57 Å", "replaces_atom": 97, "counts_as_the_interface": true, "energy_eV": {"r2SCAN": 0.36}, "electron_barrier_shift_eV": {"r2SCAN": -0.01}}, {"relaxed_in": "r2SCAN", "place": "the interior of C49-TiSi₂", "sort": "in place of Ti", "height_over_the_boundary_A": 8.4, "neighbours": "10 Si at 2.66 to 2.87 Å and 6 Ti at 3.33 to 3.50 Å", "replaces_atom": 129, "counts_as_the_interface": false, "energy_eV": {"r2SCAN": 1.23, "HSE06": 1.1}}], "change_in_an_electrons_potential_energy": {"about": "In r²SCAN, with the dopant on that lowest site: the median over the other atoms in slices of 4 Å, against the deep atoms of Si₀.₅Ge₀.₅.", "height_over_the_boundary_A": [-29, -26, -22, -18, -13, -10, -6, -2, 2, 7, 10, 14, 17], "eV": [0.0, 0.0, 0.0, 0.0, 0.0, 0.0, -0.01, 0.0, 0.14, 0.07, 0.08, 0.07, 0.07]}, "structures": {"about": "Cartesian positions in Å, both relaxed in r²SCAN. The doped one has the lowest site at the interface, and began from PET-MAD's relaxed structure. Atoms count from 1.", "cell": [[5.5488, 5.5488, 0.0], [-5.5488, 5.5488, 0.0], [0.0, 0.0, 61.5649]], "boundary_z": 37.86, "held_atoms": [1, 2, 3, 5, 17, 18, 19, 21, 33, 34, 35, 36, 37, 38, 39, 40, 141, 143, 144, 149, 151, 152, 157, 159, 160, 165, 167, 168, 173, 175, 176], "clean": ["Si -1.582 3.877 7.877", "Ge 1.146 6.705 7.832", "Si -0.002 8.294 9.186", "Si -1.340 6.912 10.558", "Ge -2.709 5.556 9.133", "Ge -4.159 4.162 10.533", "Si -0.030 11.051 11.935", "Si -1.361 9.669 13.323", "Ge -2.748 8.291 11.929", "Ge 1.350 1.354 13.316", "Si -0.029 2.739 14.712", "Si 4.187 6.904 16.099", "Ge 2.804 5.519 14.704", "Ge 1.355 4.133 16.095", "Si -0.030 5.520 17.485", "Ge -2.745 2.747 17.486", "Si -1.583 9.426 7.876", "Ge 1.146 1.156 7.832", "Si -0.001 2.745 9.186", "Si -1.340 1.363 10.557", "Ge 2.839 5.557 9.132", "Ge 1.390 4.162 10.533", "Si -0.029 5.502 11.935", "Si -1.361 4.120 13.323", "Ge 2.800 8.291 11.928", "Ge 1.351 6.903 13.316", "Si -0.029 8.288 14.711", "Si -1.362 6.904 16.097", "Ge -2.745 5.518 14.704", "Ge 1.355 9.681 16.096", "Si -0.030 11.068 17.487", "Ge -2.745 8.295 17.484", "H -2.648 2.873 7.648", "H -1.130 4.266 6.517", "H 0.110 5.599 7.601", "H 1.552 7.171 6.435", "H -2.649 8.422 7.647", "H -1.129 9.815 6.517", "H -5.438 5.599 7.603", "H 1.552 1.621 6.434", "Si -1.361 4.136 18.875", "Ge 1.353 6.910 18.874", "Si -0.031 8.298 20.265", "Si -1.362 6.913 21.655", "Ge -2.745 5.525 20.263", "Ge 1.354 9.689 21.651", "Si 5.518 5.531 23.037", "Si -1.360 9.697 24.429", "Ge -2.746 8.302 23.046", "Ge 1.349 1.367 24.432", "Si -0.033 2.757 25.822", "Si -1.364 1.373 27.217", "Ge 2.805 5.535 25.821", "Ge 1.354 4.148 27.205", "Si -0.034 5.550 28.578", "Ge -2.742 2.758 28.618", "Si -1.362 9.683 18.875", "Ge 1.354 1.362 18.874", "Si -0.029 2.751 20.263", "Si -1.362 1.365 21.648", "Ge 2.802 5.523 20.263", "Ge 1.354 4.139 21.656", "Si -0.031 5.529 23.046", "Si -1.365 4.140 24.431", "Ge -2.745 2.753 23.038", "Ge 1.356 6.920 24.431", "Si -0.026 8.314 25.817", "Si -1.363 6.923 27.187", "Ge -2.753 5.525 25.819", "Ge 1.352 9.695 27.227", "Si 5.511 5.539 28.615", "Ge -2.743 8.301 28.581", "Si -1.349 4.174 29.978", "Ge 1.338 6.918 29.994", "Si -0.038 8.316 31.386", "Si -1.367 6.929 32.778", "Ge -2.742 5.541 31.379", "Ge 1.355 9.706 32.771", "Si -0.046 0.081 34.066", "Si 4.239 4.278 35.501", "Ge -2.695 8.297 34.242", "Ge 1.319 1.363 35.595", "Si 0.000 2.793 37.016", "Ge 2.780 5.544 36.977", "Si -1.378 9.682 29.986", "Ge 1.362 1.386 29.989", "Si -0.005 2.806 31.364", "Si -1.366 1.388 32.647", "Ge 2.767 5.500 31.374", "Ge 1.348 4.147 32.866", "Si -0.097 5.554 34.225", "Si -1.397 4.051 35.541", "Ge 2.817 8.243 34.088", "Ge 1.342 6.957 35.579", "Si 0.414 8.819 36.805", "Ge -3.251 5.007 36.818", "Ti 1.372 9.676 39.329", "Ti -0.823 8.578 43.480", "Si 1.387 9.680 44.101", "Si -0.865 8.562 38.808", "Si 0.834 8.005 41.447", "Si -0.272 10.240 41.442", "Ti -3.046 7.458 39.523", "Ti 0.282 0.792 43.486", "Si -3.049 7.454 44.080", "Si 0.173 0.846 38.847", "Si -3.610 5.803 41.442", "Si 0.833 2.465 41.477", "Ti -0.785 3.019 39.524", "Ti 2.491 7.469 43.488", "Si -0.835 3.016 44.086", "Si 2.590 7.430 38.870", "Si 4.160 6.902 41.475", "Si -2.504 3.566 41.447", "Ti 3.556 5.240 39.526", "Ti 1.388 4.129 43.513", "Si 3.609 5.245 44.085", "Si 1.386 4.123 38.400", "Si 3.037 3.569 41.476", "Si 1.943 5.793 41.482", "Ti 0.274 6.353 39.535", "Ti -1.952 5.231 43.478", "Si 0.273 6.354 44.080", "Si -1.919 5.229 38.910", "Si -0.261 4.691 41.480", "Si -1.388 6.906 41.473", "Ti -3.608 5.793 46.298", "Si -0.280 10.235 45.687", "Ti 3.052 3.575 46.294", "Si 0.834 2.462 45.677", "Ti -0.277 4.685 46.294", "Si -2.495 3.575 45.687", "Ti 4.161 6.905 46.295", "Si 1.940 5.799 45.677", "Ti 0.832 8.016 46.297", "Si -1.388 6.904 45.679", "Ti -0.278 10.235 50.282", "Si -3.607 5.796 50.946", "Si 1.387 9.679 48.298", "Si 0.278 0.801 48.299", "Ti -3.052 7.461 53.073", "Si 0.277 0.802 52.583", "Si -3.607 5.796 55.065", "Si 0.832 2.467 55.065", "Ti 0.832 2.466 50.280", "Si 3.051 3.576 50.946", "Si -3.052 7.460 48.296", "Si 1.387 4.131 48.296", "Ti 3.606 5.241 53.073", "Si 1.387 4.131 52.585", "Si 3.051 3.577 55.065", "Si 1.942 5.796 55.065", "Ti -2.498 3.576 50.282", "Si -0.278 4.686 50.946", "Si -0.832 3.021 48.296", "Si -1.941 5.240 48.298", "Ti 0.277 6.351 53.073", "Si -1.943 5.241 52.583", "Si -0.278 4.686 55.065", "Si -1.388 6.906 55.065", "Ti 1.942 5.795 50.280", "Si 4.161 6.905 50.946", "Si 3.606 5.241 48.296", "Si 2.496 7.460 48.298", "Ti -0.833 3.022 53.073", "Si 2.496 7.461 52.583", "Si 4.161 6.906 55.065", "Si -2.498 3.576 55.065", "Ti -1.388 6.905 50.281", "Si 0.832 8.015 50.946", "Si 0.277 6.350 48.295", "Si -0.834 8.570 48.298", "Ti 1.387 9.680 53.073", "Si -0.833 8.570 52.583", "Si 0.832 8.016 55.065", "Si -0.278 10.235 55.065"], "doped": ["Si -1.582 3.877 7.635", "Ge 1.146 6.705 7.589", "Si -0.002 8.294 8.944", "Si -1.335 6.912 10.315", "Ge -2.709 5.556 8.891", "Ge -4.154 4.163 10.289", "Si -0.012 11.063 11.691", "Si -1.339 9.683 13.078", "Ge -2.731 8.303 11.685", "Ge 1.372 1.367 13.071", "Si 0.002 2.761 14.466", "Si 4.223 6.927 15.852", "Ge 2.836 5.541 14.459", "Ge 1.392 4.156 15.848", "Si 0.017 5.551 17.237", "Ge -2.699 2.779 17.238", "Si -1.583 9.426 7.634", "Ge 1.146 1.156 7.590", "Si -0.001 2.745 8.944", "Si -1.335 1.364 10.314", "Ge 2.839 5.557 8.890", "Ge 1.395 4.163 10.289", "Si -0.012 5.514 11.691", "Si -1.339 4.134 13.078", "Ge 2.818 8.303 11.685", "Ge 1.373 6.916 13.071", "Si 0.003 8.310 14.465", "Si -1.325 6.928 15.851", "Ge -2.713 5.541 14.459", "Ge 1.392 9.704 15.849", "Si 0.017 11.100 17.239", "Ge -2.699 8.328 17.237", "H -2.648 2.873 7.405", "H -1.130 4.266 6.274", "H 0.110 5.599 7.359", "H 1.552 7.171 6.192", "H -2.649 8.422 7.404", "H -1.129 9.815 6.274", "H -5.438 5.599 7.360", "H 1.552 1.621 6.192", "Si -1.310 4.169 18.626", "Ge 1.404 6.943 18.625", "Si 0.030 8.340 20.015", "Si -1.296 6.957 21.403", "Ge -2.684 5.568 20.013", "Ge 1.420 9.732 21.400", "Si 5.594 5.583 22.786", "Si -1.280 9.749 24.174", "Ge -2.670 8.354 22.792", "Ge 1.431 1.421 24.180", "Si 0.058 2.820 25.568", "Si -1.267 1.432 26.956", "Ge 2.895 5.595 25.563", "Ge 1.448 4.215 26.951", "Si 0.073 5.625 28.327", "Ge -2.637 2.823 28.351", "Si -1.311 9.717 18.627", "Ge 1.405 1.395 18.625", "Si 0.031 2.793 20.013", "Si -1.296 1.410 21.399", "Ge 2.863 5.566 20.014", "Ge 1.419 4.182 21.405", "Si 0.044 5.581 22.794", "Si -1.285 4.195 24.180", "Ge -2.670 2.807 22.787", "Ge 1.435 6.974 24.178", "Si 0.063 8.377 25.563", "Si -1.268 6.991 26.938", "Ge -2.663 5.590 25.570", "Ge 1.444 9.758 26.973", "Si 5.614 5.612 28.361", "Ge -2.640 8.380 28.329", "Si -1.242 4.237 29.708", "Ge 1.455 6.995 29.744", "Si 0.081 8.406 31.128", "Si -1.233 6.982 32.487", "Ge -2.624 5.607 31.101", "Ge 1.468 9.812 32.515", "Si 0.087 0.193 33.837", "Si 4.401 4.266 35.157", "Ge -2.566 8.337 33.924", "Ge 1.467 1.492 35.373", "Si 0.036 2.958 36.716", "Ge 2.880 5.452 36.565", "Si -1.273 9.763 29.737", "Ge 1.470 1.463 29.733", "Si 0.107 2.891 31.107", "Si -1.243 1.489 32.415", "Ge 2.889 5.590 31.139", "Ge 1.460 4.228 32.612", "Si 0.046 5.666 33.984", "Si -1.353 4.235 35.278", "Ge 2.934 8.362 33.831", "Ge 1.493 7.081 35.333", "Si 0.514 8.907 36.570", "Ge -3.180 5.092 36.665", "Ti 1.437 9.586 39.508", "Ti -0.869 8.549 43.488", "Si 1.359 9.658 44.087", "Si -0.693 8.629 38.552", "Si 0.807 7.995 41.500", "Si -0.311 10.203 41.426", "Er -3.179 7.475 39.063", "Ti 0.253 0.778 43.483", "Si -3.079 7.437 44.098", "Si -0.939 1.120 37.801", "Si -3.650 5.765 41.424", "Si 0.789 2.431 41.454", "Ti -0.884 2.985 39.539", "Ti 2.472 7.436 43.504", "Si -0.861 3.000 44.089", "Si 2.537 7.402 39.097", "Si 4.118 6.860 41.487", "Si -2.524 3.549 41.513", "Ti 3.477 5.114 39.482", "Ti 1.356 4.099 43.493", "Si 3.580 5.218 44.088", "Si 1.244 4.480 38.133", "Si 3.009 3.533 41.457", "Si 1.899 5.757 41.489", "Ti 0.234 6.389 39.524", "Ti -1.977 5.228 43.493", "Si 0.249 6.328 44.083", "Si -1.850 5.121 38.736", "Si -0.319 4.672 41.467", "Si -1.431 6.885 41.462", "Ti -3.628 5.780 46.301", "Si -0.300 10.217 45.687", "Ti 3.032 3.561 46.302", "Si 0.807 2.450 45.687", "Ti -0.298 4.668 46.301", "Si -2.520 3.562 45.686", "Ti 4.140 6.891 46.301", "Si 1.918 5.778 45.684", "Ti 0.811 7.998 46.300", "Si -1.408 6.888 45.686", "Ti -0.287 10.227 50.282", "Si -3.614 5.790 50.946", "Si 1.373 9.668 48.297", "Si 0.262 0.791 48.303", "Ti -3.052 7.461 53.073", "Si 0.275 0.802 52.584", "Si -3.607 5.796 55.065", "Si 0.832 2.467 55.065", "Ti 0.823 2.459 50.283", "Si 3.045 3.570 50.947", "Si -3.068 7.449 48.298", "Si 1.373 4.119 48.302", "Ti 3.606 5.241 53.073", "Si 1.385 4.131 52.583", "Si 3.051 3.577 55.065", "Si 1.942 5.796 55.065", "Ti -2.507 3.569 50.283", "Si -0.285 4.680 50.946", "Si -0.847 3.009 48.299", "Si -1.957 5.229 48.303", "Ti 0.277 6.351 53.073", "Si -1.944 5.240 52.583", "Si -0.278 4.686 55.065", "Si -1.388 6.906 55.065", "Ti 1.933 5.788 50.283", "Si 4.155 6.900 50.947", "Si 3.592 5.229 48.299", "Si 2.481 7.449 48.302", "Ti -0.833 3.022 53.073", "Si 2.495 7.460 52.584", "Si 4.161 6.906 55.065", "Si -2.498 3.576 55.065", "Ti -1.397 6.898 50.283", "Si 0.825 8.009 50.946", "Si 0.263 6.339 48.298", "Si -0.847 8.559 48.302", "Ti 1.387 9.680 53.073", "Si -0.835 8.570 52.584", "Si 0.832 8.016 55.065", "Si -0.278 10.235 55.065"]}, "run_times": ["r²SCAN relaxation in our DFT code, 27 runs (176 to 177 atoms): 219 to 1,287 s each on 16 vCPUs (AMD EPYC).", "search of the dopant's sites with the learned potential PET-MAD (176 atoms): 906 s on 16 vCPUs (AMD EPYC).", "r²SCAN single point in our DFT code, 16 runs (2 to 177 atoms): 5 to 601 s each on 16 vCPUs (AMD EPYC).", "HSE06 single point in our DFT code, 4 runs (176 atoms): 9,484 to 13,474 s each on 60 vCPUs (Intel Xeon).", "r²SCAN relaxation in our DFT code, 5 runs (352 atoms): 294 to 715 s each on 32 vCPUs (AMD EPYC).", "r²SCAN single point in our DFT code, 4 runs (352 atoms): 255 to 639 s each on 32 vCPUs (AMD EPYC).", "r²SCAN band edges of a bulk crystal in our DFT code, 2 runs (4 atoms): 8 to 9 s each on 16 vCPUs (AMD EPYC).", "HSE06 single point in our DFT code (176 atoms): 439 s on 60 vCPUs (AMD EPYC).", "HSE06 band edges of a bulk crystal in our DFT code (4 atoms): 20 s on 16 vCPUs (AMD EPYC).", "HSE06 single point in our DFT code (176 atoms): 143 s on 32 vCPUs (AMD EPYC)."]}